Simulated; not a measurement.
{"formula": "BaSb2B4O12", "space_group": "C2/c", "property": "surface energy and band edges", "of": {"face": "(0 0 1)", "terminations": ["half a plane of O, with Sb at 0.68 Å beneath it as cut", "half a plane of O, with O at 0.27 Å and B at 0.50 Å beneath it as cut"]}, "method": {"name": "r²SCAN on a slab", "program": "dft"}, "notes": ["The cut leaves half of one plane on each side, and a face that ends in a whole plane can have very different values.", "The cut breaks 6.0 Sb–O (1.95 to 1.98 Å), 1.2 Ba–O (3.25 Å) and 1.2 B–O (1.37 Å) bonds per nm², besides 3.6 Ba–O (3.56 Å) contacts, for the two new faces together.", "The slab's two sides differ, so its energy and stress are their means, and any pair of numbers is in the order of the terminations.", "The slab is bare and stoichiometric. A learned potential (PET-OMat) chose its cut.", "The values leave out spin–orbit coupling.", "The remaining notes are on the crystal's structure and ground state.", "The gap in r²SCAN is typically 20 to 30% too narrow, by our tests."], "caution": "Some of these results are doubtful; see the notes after them.", "values": {"mean_surface_energy_J_per_m2": null, "ionisation_energy_eV": null, "electron_affinity_eV": null}, "structure": {"cell": {"a": 6.982, "b": 11.857, "c": 11.108, "beta": 102.64}, "sites": [["Ba", "4e", 0, 0.5339, 0.25], ["Sb", "4c", 0.25, 0.25, 0], ["Sb", "4e", 0, 0.1924, 0.25], ["B", "8f", 0.1175, 0.0273, 0.8915], ["B", "8f", 0.1482, 0.1719, 0.6203], ["O", "8f", 0.0279, 0.2617, 0.5872], ["O", "8f", 0.0768, 0.0621, 0.6232], ["O", "8f", 0.1531, 0.3186, 0.3423], ["O", "8f", 0.1627, 0.0768, 0.3543], ["O", "8f", 0.1939, 0.1824, 0.1486], ["O", "8f", 0.2255, 0.4049, 0.0624]], "relaxed_in": "r²SCAN", "starting_structure": "a measured one from the Crystallography Open Database", "slab": {"atoms": 152, "thickness_A": 21.7, "surface_cell": {"a": 6.88, "b": 12.03, "gamma": 91.0}}}, "ground_state": {"method": "r²SCAN", "program": "dft", "energy_above_hull_meV_per_atom": 0, "magnetic_order": "none"}, "notes_on_the_results": {"notes": ["As cut, the slab has an electric field inside, from a polar cut or from charge that passes between its sides, and it wasn't relaxed. Another termination of this face needn't have one. Such a field tilts a slab's levels, and makes its energy depend on its thickness. So its figures are unreliable, and none is given as a value."], "on_the_method": {"known_error": "None applies, since it gives no value."}}, "run_times": {"this_property": ["The learned potential PET-OMat, first guess at the structure, which DFT may not use (38 atoms): 8 s on 4 vCPUs (Intel Xeon).", "The learned potential PET-OMat, screening and relaxations of candidate slabs, 4 runs: from 3.8 min (at most 128 atoms, 1 face) to 16 min (at most 128 atoms, 9 faces) on 16 vCPUs (AMD EPYC), summing to 36 min.", "r²SCAN relaxation in a fixed cell, 6 runs (cell with vacuum): from 47 s (76 atoms, 6 k-points, 12 steps) to 3.2 min (228 atoms, 4 k-points, 8 steps) on 16 vCPUs (AMD EPYC), summing to 11 min.", "r²SCAN single point, 15 runs: from 12 s (38 atoms, 32 k-points) to 9.6 min (152 atoms, 40 k-points, cell with vacuum) on 16 vCPUs, summing to 24 min.", "r²SCAN single point with band energies, 3 runs (cell with vacuum): from 1.9 min (114 atoms, 15 k-points, bands at 17 k-points) to 4.8 min (228 atoms, 4 k-points, bands at 12 k-points) on 16 vCPUs (AMD EPYC), summing to 9.6 min.", "r²SCAN single point with band energies, 2 runs (38 atoms, bands at 1 k-point): 11 s (12 k-points) and 13 s (18 k-points) on 4 vCPUs (AMD EPYC).", "HSE06 single point (38 atoms, 12 k-points): 20 s on 16 vCPUs (AMD EPYC).", "HSE06 single point, 3 runs (cell with vacuum): from 63 s (76 atoms, 2 k-points) to 9.6 min (152 atoms, 4 k-points) on 16 vCPUs (AMD EPYC), summing to 13 min.", "Together these used 25 vCPU-hours.", "These runs were for 4 cuts of its faces together."]}}